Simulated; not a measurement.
{"formula": "Ga2S3", "space_group": "Cmc2_1", "property": "Bader charges", "method": {"name": "r²SCAN+rVV10, with Bader's analysis of the density", "program": "our DFT code", "known_error": "In our tests on over 100 crystals, our DFT code's and VASP's mean charges of an element differed by 0.01 e in the median, and by about 0.3 e at most, in perchlorates, where our DFT code's match a calculation with all the electrons."}, "notes": ["Sites are numbered by element in the order of the structure's list, and are given only where an element's atoms differ by 0.05 e or more.", "A Bader charge is not an oxidation state: in a salt it's usually smaller, and in an alloy it also counts how the atoms share the space.", "Our own script averages the atoms' charges, and gives any maximum of the density on a bond between two like atoms of a non-metal or metalloid to those atoms.", "The remaining notes are on the crystal's structure and ground state.", "The gap in r²SCAN+rVV10 is typically 20 to 30% too narrow, by our tests."], "caution": "The crystal's structure or ground state is in some doubt; see the notes after the results.", "structure": {"cell": {"a": 3.632, "b": 18.583, "c": 5.93}, "sites": [["Ga", "4a", 0, 0.1191, 0], ["Ga", "4a", 0, 0.3314, 0.0551], ["S", "4a", 0, 0.1081, 0.3742], ["S", "4a", 0, 0.2259, 0.8], ["S", "4a", 0, 0.4327, 0.3348]], "relaxed_in": "r²SCAN+rVV10", "starting_structure": "a calculated one from the Alexandria database"}, "values": {"mean_charges_e": {"Ga": 1.35, "S": -0.9}, "charges_of_unlike_sites_e": {"Ga1": 1.31, "Ga2": 1.38, "S1": -0.87, "S2": -0.95, "S3": -0.87}, "mean_basin_volumes_Å3": {"Ga": 11.4, "S": 25.7}}, "ground_state": {"method": "r²SCAN+rVV10", "program": "our DFT code", "energy_above_hull_meV_per_atom": 65, "magnetic_order": "none"}, "notes_on_the_results": {"notes": ["The remaining notes are on the crystal's structure and ground state.", "The crystal lies 65 meV per atom above another structure of this formula, a measured one (COD 8101056) in space group Cc."]}, "run_times": {"this_property": ["Our DFT code, r²SCAN+rVV10 single point with Bader charges (10 atoms, 240 k-points): 28 s on 4 vCPUs (AMD EPYC)."]}}